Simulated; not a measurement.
{"formula": "NbRhGe", "space_group": "F-43m", "property": "point defect", "of": {"defect": "Si on Ge's site"}, "method": {"name": "HSE06 supercell at one k-point, with the atoms held where r²SCAN left them after a search in PBEsol, and corrected for its size", "program": "VASP 6.6.1, with our DFT code for the band gap and the permittivities, and pydefect 0.10.1 for the correction"}, "notes": ["VASP then ran HSE06 on one of the defect's structures and on the perfect cell, with the atoms held. Those are the states that were stable in r²SCAN or might become so, and the hybrid hasn't tested any other charge. The valence-band top is the perfect cell's highest level, moved by r²SCAN's step from its k-point to the true top, and the gap of 1.3 eV is HSE06's by our DFT code.", "An electron that might trap itself beside it wasn't sought. Only the nearest neighbours are listed, so longer bonds may be left out.", "The remaining notes are on the crystal's structure and ground state.", "In an intermetallic compound, boride, carbide or silicide of a transition metal, the gap in r²SCAN can be too wide as well as too narrow."], "caution": "The crystal's structure or ground state is in some doubt; see the notes after the results.", "values": {"host_band_gap_eV": 1.34, "stable_charges": [0], "transition_levels": []}, "structure": {"cell": {"a": 5.94}, "sites": [["Nb", "4a", 0, 0, 0], ["Rh", "4c", 0.25, 0.25, 0.25], ["Ge", "4b", 0.5, 0.5, 0.5]], "relaxed_in": "r²SCAN", "starting_structure": "a guess, made by putting other elements into a known structure and scaling its cell"}, "ground_state": {"method": "r²SCAN", "program": "our DFT code", "energy_above_hull_meV_per_atom": 7, "magnetic_order": "none"}, "notes_on_the_results": {"notes": ["Charges from +2 to −2 were calculated, in a supercell of 48 atoms whose images lie 10.3 Å apart. There, at one mean-value k-point, away from Γ, VASP relaxed 15 defect structures with PBEsol, and then, with r²SCAN, the best at each charge that the defect held. A relaxation stops, often at its first step in the second functional, once it is predicted to gain under 4 meV more in the first or 8 meV in the second, and that gain is counted. One that runs out of steps may have up to 50 meV left. The size correction (after Kumagai and Oba) uses a static permittivity of 29.", "The defect is neutral at every Fermi level, with no level found in the gap. No positive state was found to be stable in the gap. No negative state was found to be stable in the gap.", "Counting from the valence-band top, the study from r²SCAN's energies, in the same gap, has no level in the gap.", "At a charge of 0, it has 4 Rh at 2.53 Å and 6 Nb at 2.96 Å, where Ge had 4 Rh at 2.57 Å and 6 Nb at 2.97 Å.", "The remaining notes are on the crystal's structure and ground state.", "The crystal lies 7 meV per atom above another structure of this formula, one from the Materials Project in space group Pnma."], "on_the_method": {"known_error": "This sort of defect wasn't checked systematically, but donors' levels deeper than 0.1 eV were 0.3 eV from measured ones on average, and anion vacancies' 0.5 eV."}}, "run_times": {"this_property": ["Our DFT code, r²SCAN single point (3 atoms, 6×6×6 k-mesh): 5 s on 4 vCPUs (Intel Xeon).", "Our DFT code, HSE06 single point with band energies (3 atoms, 7×7×7 k-mesh, bands at 3 k-points): 23 s on 16 vCPUs (Intel Xeon).", "Our DFT code, r²SCAN single point with band energies (3 atoms, 7×7×7 k-mesh, bands at 4 k-points): 6 s on 4 vCPUs (Intel Xeon).", "Our DFT code, r²SCAN DFPT Γ-point phonons, permittivity and Born charges with their ground state (3 atoms, 432 k-points, 1,024-point k-mesh for the density and further k-points of its own for the field's response): 32 s on 4 vCPUs (Intel Xeon).", "pydefect, finite-size charge corrections, 12 runs: 2 to 3 s each on 4 vCPUs (AMD EPYC), summing to 26 s.", "Its runs, timed or not, include those on the perfect crystal, and the semilocal search for the defect's structures."]}}